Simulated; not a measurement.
{"title": "On bare bixbyite Y₂O₃(111), one Y atom takes 3 tfac", "sort": "removal by an acid", "process": "A model of a step in thermal atomic layer etching. Materials and reagents are varied systematically, so this pair needn't be a known or workable etch.", "surface": "bare bixbyite Y₂O₃(111). The reacting atom is one of the top Y atoms, chosen for its low coordination. It starts with 5 O as neighbours.", "notation": "Each energy is that of its equation's right side less the left, so it's negative where energy is released. What isn't in square brackets is a gas. tfac is trifluoroacetylacetonate.", "series": [{"series": "On oxides, a metal atom takes 3 tfac", "what_changes": "the surface", "here": "bare bixbyite Y₂O₃(111)"}, {"series": "On the (111) face of a bixbyite oxide, a metal atom takes 3 tfac", "what_changes": "the compound", "here": "Y₂O₃"}, {"series": "On bare bixbyite Y₂O₃(111), one Y atom takes 3 of an anionic ligand", "what_changes": "the ligand", "here": "tfac"}, {"series": "On bare bixbyite Y₂O₃(111), one Y atom takes one tfac after another", "what_changes": "their number", "here": 3}, {"series": "On oxides, a metal atom takes as many tfac as its valence", "what_changes": "the surface", "here": "bare bixbyite Y₂O₃(111)"}], "method": {"slab": "The slab was cut from the bulk crystal, with 3 trilayers, of which the lowest is held. Its back is bare and relaxed. For this record DFT relaxed all but the 40 held atoms of the slab's 120 (Y₄₈O₇₂), in a periodic cell of 14.97 by 14.97 Å at 120° (1.94 nm²) that is 27.5 Å high.", "dft": "Plane-wave PAW DFT in our DFT code, with a cutoff of 570 eV (around which the plane waves fade out), the Γ point alone, Gaussian smearing of 0.02 eV and a dipole correction. Each gas is one molecule in a box, at the same cutoff. Structures were converged on r²SCAN+rVV10's own forces, to 0.03 eV/Å unless a doubt says otherwise, by our optimiser, in which a learned potential only chooses the next point. Each energy is then a single point with a search for lower electronic states, magnetic ones included. The values in HSE06-D3(BJ), rev-vdW-DF2, RPBE and ωB97M-V are such single points on r²SCAN+rVV10's structures, and not those methods' own minima or saddles. RPBE has no dispersion term, so can put a state that dispersion binds, as it does a large adsorbed molecule, far too high.", "search": "Each changed surface was searched with the potential PET-MAD-S 1.6, learned from r²SCAN without spin, with D3(BJ) added, in 480 to 672 relaxations from random starts, short hot dynamics, ligands placed anew, hops of anions and hops of protons. Only forms in which every ligand is whole and bonded to the reacting atom, and no other metal atom has moved by over 1.6 Å, were counted. Those counts include a deeper search, from new starts and with more moves of anions, for the surface with 2 tfac on its Y atom and 2 H on its O atoms, the surface with 3 tfac on its Y atom and 3 H on its O atoms and the surface without its Y atom and with 3 H in its place. The vacancy was also searched without the limit on moves, which gained 0.1 eV at most. More starts were then made from these states' forms and their relatives' (with other ligands, or more or fewer, on this slab or a like one), and most were first relaxed and ranked with a second learned potential. Such a start led DFT to the given form of [the surface with 2 tfac on its Y atom and 2 H on its O atoms] and [the surface with 3 tfac on its Y atom and 3 H on its O atoms]. This record's counts and times leave out that ranking, and the starts that weren't kept. Molecules' shapes and spins were searched with the learned potential OrbMol-v2. DFT relaxed the lowest one or few of each, and its own lowest is given. A lower form may exist.", "crystal": "The bulk crystal is Y₂O₃ in the space group Ia-3, relaxed in r²SCAN+rVV10, with a 3×3×3 mesh of k-points."}, "known_errors": ["This sort missed our check against whether acetylacetone etches oxide powders continuously, a little or not at all, which tests only an order. Over 9 cases, the energy of an atom's whole removal from one flat face in r²SCAN+rVV10 put 7 of 20 like pairs (35%) in the measured order, where the mark was 75% and chance gives 50%. So these energies alone don't tell which oxides an acid etches. No other acid was tested. Split afterwards, 4 of 6 pairs of one valence were right, but only 3 of the other 14. The likely reason is that these energies lack the entropy of the gas that is used up, and so favour a metal that takes more ligands.", "A search with twice the effort and another seed led DFT to a form of one of the changed surfaces over 0.1 eV lower in 11 of 46 repeated cases (by up to 1.33 eV). Those repeats were made without any deeper search. On halides, slabs with 1.5 to 2.1 times the atoms changed 12 cases' energies by 0.076 eV on average (2.1% of their mean size), and by at most 0.22. VASP, on the same structures and where it found the same total moments, changed 26 cases' energies by 0.035 eV on average (1.3% of their mean size), and by at most 0.18. A finer k-mesh changed 24 cases' energies by 0.007 eV on average (0.2% of their mean size), and by at most 0.08.", "With two or more ligands on the atom, one search alone can miss a far lower form. ", "Molecules and crystals passed our check of the changes between like cases, against measured or tabulated enthalpies, which include the vibrations that these energies lack. r²SCAN+rVV10's mean errors, with their shares of the enthalpies' mean size, were 0.17 eV (5%) for 19 sublimations of halides, 0.10 eV (9%) for 13 gaseous dimers and adducts, 0.31 eV (33%) for 9 gas reactions that each exchange two to four F for Cl (half of it from InF₃ alone) and 0.33 eV (35%) for 4 reactions that form gaseous acetylacetonates. In the first two groups its values mostly lie above the enthalpies. On r²SCAN+rVV10's structures the four shares were 4, 8, 50 and 52% in HSE06-D3(BJ); 11, 10, 39 and 46% in rev-vdW-DF2; 43, 42, 41 and 53% in RPBE; 4, 5, 35 and 24% in ωB97M-V.", "Energies are electronic ones, extrapolated to no smearing, with no zero-point, thermal or entropy terms and no spin–orbit coupling. They hold for this slab and coverage, and the slab's size wasn't varied for this case.", "These are differences between minima. No barrier was calculated, nor any decomposition of the ligands, and each gas is the one written molecule, though some would condense or form larger ones."], "values": [{"quantity": "energy to take up the last ligand from its acid", "definition": "[the surface with 2 tfac on its Y atom and 2 H on its O atoms] + Htfac → [the surface with 3 tfac on its Y atom and 3 H on its O atoms]", "eV": {"r²SCAN+rVV10": -2.26, "HSE06-D3(BJ)": -2.31, "rev-vdW-DF2": -1.88, "RPBE": -0.56, "ωB97M-V": -2.36}, "agreement": "The 4 methods with dispersion agree on the sign, and span 0.48 eV, or 21% of r²SCAN+rVV10's value. RPBE, without dispersion, has the same sign as r²SCAN+rVV10."}, {"quantity": "energy for the atom to leave with its ligands", "definition": "[the surface with 3 tfac on its Y atom and 3 H on its O atoms] → [the surface without its Y atom and with 3 H in its place] + Y(tfac)₃", "eV": {"r²SCAN+rVV10": 6.47, "HSE06-D3(BJ)": 6.29, "rev-vdW-DF2": 5.45, "RPBE": 1.34, "ωB97M-V": 6.78}, "agreement": "The 4 methods with dispersion agree on the sign, and span 1.33 eV, or 21% of r²SCAN+rVV10's value. RPBE, without dispersion, has the same sign as r²SCAN+rVV10."}, {"quantity": "energy of the whole removal from this site", "definition": "[the starting surface] + 3 Htfac → [the surface without its Y atom and with 3 H in its place] + Y(tfac)₃", "eV": {"r²SCAN+rVV10": -1.83, "HSE06-D3(BJ)": -1.72, "rev-vdW-DF2": -1.63, "RPBE": -1.69, "ωB97M-V": -1.97}, "agreement": "The 4 methods with dispersion agree on the sign, and span 0.34 eV, or 19% of r²SCAN+rVV10's value. RPBE, without dispersion, has the same sign as r²SCAN+rVV10."}, {"quantity": "energy of the whole removal from the bulk crystal", "definition": "[one Y atom's share of the bulk crystal] + 3 Htfac → Y(tfac)₃ + 1.5 H₂O", "eV": {"r²SCAN+rVV10": -0.42, "HSE06-D3(BJ)": -0.32, "rev-vdW-DF2": -0.38, "RPBE": -0.81, "ωB97M-V": -0.59}, "agreement": "The 4 methods with dispersion agree on the sign, and span 0.27 eV, or 64% of r²SCAN+rVV10's value. RPBE, without dispersion, has the same sign as r²SCAN+rVV10."}], "notes": ["In the search for the surface with 2 tfac on its Y atom and 2 H on its O atoms, the learned potential met a form 0.78 eV below the given one, in which a ligand was no longer bonded to the reacting atom, and which DFT didn't calculate. That form was passed over, so the state may be metastable.", "With 2 tfac, 2 of the surface's own O have changed site. That state's energy includes this, on which the methods can differ much.", "In the search for the surface with 3 tfac on its Y atom and 3 H on its O atoms, the learned potential met a form 1.41 eV below the given one, in which a ligand was no longer bonded to the reacting atom, and which DFT didn't calculate. That form was passed over, so the state may be metastable.", "With 3 tfac, 1 of the surface's own O has changed site. That state's energy includes this, on which the methods can differ much."], "states": {"about": "All of these are r²SCAN+rVV10's, unless a key names another method. An atom's number is its place in the cell, and a bonded neighbour is any atom within about 1.3 times the sum of the covalent radii. A slab's gap and edges are those of the whole thin slab at its k-points, surface states and underside included, so they aren't the material's own. Where a molecule has no bound empty level, its LUMO is a state of its box. The dipole is the whole cell's, and is positive where its positive end is on top. Numbers differ from state to state. Positions are those of the reacting atom, its ligands and their bonded neighbours, or of the atoms around a vacancy, with the vacuum along +z.", "each": [{"state": "the starting surface", "formula": "Y₄₈O₇₂", "bonded_neighbours_Å": {"Y106": "O115 2.18, O80 2.20, O111 2.24, O109 2.24, O88 2.40"}, "bonds_that_tie_it_to_the_surface_Å": {"Y106": [2.18, 2.2, 2.24, 2.24, 2.4]}, "bader_charges_e": {"Y106": 2.19}, "gap_eV": {"r²SCAN+rVV10": 3.51, "HSE06-D3(BJ)": 4.38}, "band_edges_from_the_vacuum_eV": {"r²SCAN+rVV10": {"highest_filled": -5.7, "lowest_empty": -2.19}, "HSE06-D3(BJ)": {"highest_filled": -6.37, "lowest_empty": -1.99}}, "dipole_e_Å": 0.0, "positions_Å": "O80 9.28 3.36 11.06; O88 9.46 0.75 12.39; Y106 9.36 3.00 13.22; O109 7.29 2.23 13.59; O111 9.39 5.20 13.59; O115 11.37 2.33 13.72"}, {"state": "the surface with 2 tfac on its Y atom and 2 H on its O atoms", "formula": "Y₄₈C₁₀H₁₀O₇₆F₆", "other_starts_relaxed_by_dft_lie_higher_by_eV": [0.36], "bonded_neighbours_Å": {"Y106": "O109 2.13, O80 2.19, O111 2.24, O88 2.30, O132 2.67, O146 2.72", "H121": "O119 0.96", "H122": "O115 0.96"}, "bonds_that_tie_it_to_the_surface_Å": {"Y106": [2.13, 2.19, 2.24, 2.3]}, "ligands'_bonds_to_metal_atoms_Å": ["tfac: O123–Y97 2.58, O123–Y103 2.65, F127–Y97 2.58, O132–Y106 2.67", "tfac: O137–Y98 2.45, O137–Y100 2.60, O137–Y105 2.72, O146–Y98 2.40, O146–Y103 2.82, O146–Y106 2.72"], "rise_from_its_starting_place_Å": 0.03, "bader_charges_e": {"Y106": 2.19, "O123": -1.26, "O132": -1.27, "O137": -1.31, "O146": -1.31, "sum over the ligands": -1.83}, "gap_eV": {"r²SCAN+rVV10": 1.59, "HSE06-D3(BJ)": 2.59}, "dipole_e_Å": 0.75}, {"state": "the surface with 3 tfac on its Y atom and 3 H on its O atoms", "formula": "Y₄₈C₁₅H₁₅O₇₈F₉", "other_starts_relaxed_by_dft_lie_higher_by_eV": [0.25, 0.25, 1.03, 1.03, 1.13, 1.15], "bonded_neighbours_Å": {"Y106": "O109 2.14, O111 2.15, O80 2.25, O88 2.33, O147 2.56, O133 2.59, O152 2.76", "H121": "O118 0.96", "H122": "O115 0.96", "H123": "O116 0.96"}, "bonds_that_tie_it_to_the_surface_Å": {"Y106": [2.14, 2.15, 2.25, 2.33]}, "ligands'_bonds_to_metal_atoms_Å": ["tfac: O124–Y97 2.55, O124–Y99 2.84, O124–Y103 2.67, F128–Y97 2.65, O133–Y99 2.68, O133–Y106 2.59", "tfac: O138–Y103 2.36, O147–Y98 2.59, O147–Y103 2.67, O147–Y106 2.56", "tfac: O152–Y104 2.85, O152–Y106 2.76, F156–Y107 2.71, O161–Y101 2.72, O161–Y104 2.65"], "rise_from_its_starting_place_Å": 0.02, "bader_charges_e": {"Y106": 2.22, "O124": -1.28, "O133": -1.27, "O138": -1.24, "O147": -1.32, "O152": -1.26, "O161": -1.29, "sum over the ligands": -2.72}, "gap_eV": {"r²SCAN+rVV10": 2.21, "HSE06-D3(BJ)": 3.23}, "band_edges_from_the_vacuum_eV": {"r²SCAN+rVV10": {"highest_filled": -5.17, "lowest_empty": -2.96}, "HSE06-D3(BJ)": {"highest_filled": -5.82, "lowest_empty": -2.59}}, "dipole_e_Å": 0.56, "positions_Å": "O80 9.25 3.31 11.01; O88 9.64 0.89 12.40; Y97 9.66 -3.38 12.85; Y98 13.38 3.14 12.92; Y99 7.52 0.00 13.09; Y101 11.19 6.45 13.01; Y103 11.39 0.01 13.36; Y104 7.75 6.57 13.23; Y106 9.14 3.00 13.24; Y107 5.40 3.47 13.13; O109 7.16 2.20 13.24; O111 9.49 5.12 13.05; O115 1.84 5.25 14.38; O116 3.80 1.97 14.08; O118 13.36 -1.22 14.15; H121 13.24 -1.28 15.10; H122 1.75 5.39 15.33; H123 4.04 1.72 14.97; O124 9.49 -1.46 14.52; C125 9.05 -1.57 15.71; C126 9.11 -3.00 16.26; F127 8.34 -3.23 17.31; F128 8.70 -3.88 15.27; F129 10.36 -3.34 16.56; C130 8.58 -0.59 16.55; C131 8.60 0.80 16.23; C132 8.28 1.79 17.31; O133 8.86 1.20 15.07; H134 8.27 -0.88 17.55; H135 8.59 2.79 17.01; H136 8.75 1.51 18.26; H137 7.20 1.79 17.47; O138 11.63 -0.07 15.70; C139 11.86 0.69 16.66; C140 12.25 -0.06 17.95; F141 13.22 -0.95 17.68; F142 11.20 -0.75 18.43; F143 12.69 0.74 18.93; C144 11.76 2.08 16.71; C145 11.43 2.89 15.62; C146 11.17 4.33 15.89; O147 11.36 2.47 14.39; H148 11.90 2.56 17.66; H149 11.98 4.90 15.42; H150 10.24 4.66 15.41; H151 11.12 4.54 16.96; O152 7.96 4.53 15.21; C153 7.32 5.32 15.94; C154 5.99 4.77 16.53; F155 4.99 5.65 16.55; F156 5.56 3.68 15.83; F157 6.18 4.34 17.79; C158 7.63 6.62 16.36; C159 8.75 7.42 15.99; C160 8.89 8.74 16.69; O161 9.57 7.14 15.07; H162 6.93 7.08 17.04; H163 8.21 9.45 16.21; H164 8.61 8.70 17.75; H165 9.91 9.12 16.59"}, {"state": "Htfac", "formula": "C₅H₅O₂F₃", "bonded_neighbours_Å": {"H1": "O11 1.02"}, "bader_charges_e": {"H1": 0.65, "O11": -1.19}}, {"state": "the surface without its Y atom and with 3 H in its place", "formula": "Y₄₇H₃O₇₂", "other_starts_relaxed_by_dft_lie_higher_by_eV": [0.07, 0.17], "bonded_neighbours_Å": {"H120": "O108 0.97", "H121": "O110 0.96", "H122": "O114 0.96", "O80": "Y60 2.18, Y53 2.19, Y68 2.25", "O108": "H120 0.97, Y106 2.28, Y99 2.29", "O88": "Y99 2.20, Y68 2.22, Y103 2.22", "O114": "H122 0.96, Y103 2.25, Y98 2.29", "O110": "H121 0.96, Y104 2.28, Y101 2.30"}, "gap_eV": {"r²SCAN+rVV10": 3.47, "HSE06-D3(BJ)": 4.33}, "dipole_e_Å": 0.17, "positions_Å": "O80 9.27 3.40 10.96; O88 9.50 0.53 12.39; O108 7.21 2.18 13.59; O110 9.44 5.61 14.13; O114 11.70 2.14 14.16; H120 8.04 2.54 13.25; H121 9.41 4.77 14.59; H122 11.26 2.61 14.87"}, {"state": "Y(tfac)₃", "formula": "YC₁₅H₁₂O₆F₉", "bonded_neighbours_Å": {"Y1": "O39 2.24, O25 2.24, O11 2.25, O2 2.25, O16 2.25, O30 2.25"}, "bader_charges_e": {"Y1": 2.34, "O2": -1.25, "O11": -1.27, "O16": -1.25, "O25": -1.27, "O30": -1.25, "O39": -1.27}, "homo_lumo_gap_eV": {"r²SCAN+rVV10": 3.47, "HSE06-D3(BJ)": 4.29}, "positions_Å": "Y1 10.60 11.85 11.27; O2 8.77 10.78 12.02; C3 8.50 9.56 12.22; C4 7.08 9.34 12.77; F5 6.94 9.98 13.94; F6 6.17 9.83 11.92; F7 6.79 8.04 12.98; C8 9.31 8.46 11.99; C9 10.62 8.57 11.48; C10 11.43 7.34 11.24; O11 11.16 9.68 11.20; H12 8.92 7.48 12.21; H13 12.40 7.45 11.72; H14 10.94 6.43 11.58; H15 11.63 7.26 10.16; O16 9.52 13.81 10.98; C17 9.14 14.44 9.96; C18 8.50 15.80 10.29; F19 7.42 15.63 11.07; F20 9.37 16.57 10.96; F21 8.11 16.48 9.20; C22 9.23 14.05 8.63; C23 9.79 12.81 8.24; C24 9.85 12.45 6.79; O25 10.25 11.97 9.06; H26 8.85 14.71 7.87; H27 9.43 13.21 6.15; H28 9.32 11.51 6.64; H29 10.89 12.28 6.52; O30 12.73 12.51 11.01; C31 13.59 13.01 11.80; C32 14.92 13.33 11.12; F33 15.46 12.21 10.61; F34 14.73 14.18 10.10; F35 15.83 13.87 11.95; C36 13.44 13.27 13.15; C37 12.25 12.99 13.86; C38 12.16 13.32 15.32; O39 11.23 12.47 13.33; H40 14.27 13.71 13.69; H41 11.41 14.11 15.45; H42 11.80 12.45 15.86; H43 13.11 13.66 15.73"}, {"state": "H₂O", "formula": "H₂O", "bonded_neighbours_Å": {"H1": "O2 0.96"}, "bader_charges_e": {"H1": 0.57, "O2": -1.14}}]}, "run_times": ["r²SCAN+rVV10 relaxation in our DFT code, with the learned potential PET-MAD choosing the steps, 20 runs (120 to 165 atoms): 65 to 438 s each on 16 vCPUs (AMD EPYC, AMD EPYC 9755, Intel Xeon).", "r²SCAN+rVV10 single point in our DFT code, with a search for lower electronic states, 20 runs (120 to 165 atoms): 119 to 881 s each on 16 vCPUs (AMD EPYC, AMD EPYC 9755, Intel Xeon, Intel Xeon Platinum 8259CL).", "search for low forms with the learned potential PET-MAD and D3(BJ), 9 runs (122 to 165 atoms): 1,463 to 6,656 s each on 16 vCPUs (AMD EPYC, Intel Xeon).", "search for low forms with the learned potential PET-MAD and D3(BJ) (120 atoms): 2,345 s on 32 vCPUs (AMD EPYC).", "rev-vdW-DF2 single point in our DFT code, with a search for lower electronic states, 5 runs (120 to 165 atoms): 70 to 259 s each on 16 vCPUs (AMD EPYC, AMD EPYC 9755).", "RPBE single point in our DFT code, with a search for lower electronic states, 5 runs (120 to 165 atoms): 60 to 143 s each on 16 vCPUs (AMD EPYC, AMD EPYC 9755, Intel Xeon).", "HSE06-D3(BJ) single point in our DFT code, with a search for lower electronic states, 3 runs (120 to 122 atoms): 18 to 21 s each on one H200.", "ωB97M-V single point in our DFT code, with a search for lower electronic states, 2 runs (120 to 122 atoms): 44 to 51 s each on one H200.", "HSE06-D3(BJ) single point in our DFT code, with a search for lower electronic states, 2 runs (150 to 165 atoms): 26 s each on one H100.", "ωB97M-V single point in our DFT code, with a search for lower electronic states, 3 runs (122 to 165 atoms): 59 to 73 s each on one H100.", "search for a molecule's low forms with the learned potential OrbMol-v2, 3 runs (3 to 43 atoms): 8 to 282 s each on 8 vCPUs (AMD EPYC, Intel Xeon).", "r²SCAN+rVV10 relaxation of a molecule in our DFT code, with the learned potential OrbMol-v2 choosing the steps, 3 runs (3 to 43 atoms): 14 to 166 s each on 16 vCPUs (AMD EPYC, Intel Xeon).", "r²SCAN+rVV10 single point of a molecule in our DFT code, with a search for lower electronic states, 2 runs (15 to 43 atoms): 43 to 277 s each on 16 vCPUs (AMD EPYC, Intel Xeon).", "rev-vdW-DF2 single point of a molecule in our DFT code, with a search for lower electronic states, 2 runs (15 to 43 atoms): 20 to 334 s each on 16 vCPUs (AMD EPYC, Intel Xeon).", "RPBE single point of a molecule in our DFT code, with a search for lower electronic states, 2 runs (15 to 43 atoms): 10 to 144 s each on 16 vCPUs (AMD EPYC, Intel Xeon).", "HSE06-D3(BJ) single point of a molecule in our DFT code, with a search for lower electronic states (15 atoms): 19 s on one H200.", "ωB97M-V single point of a molecule in our DFT code, with a search for lower electronic states (15 atoms): 22 s on one H200.", "HSE06-D3(BJ) single point of a molecule in our DFT code, with a search for lower electronic states (43 atoms): 530 s on 16 vCPUs (AMD EPYC).", "a run of our DFT code that needed more memory (43 atoms): 139 s on 16 vCPUs (AMD EPYC).", "ωB97M-V single point of a molecule in our DFT code, with a search for lower electronic states (43 atoms): 58 s on one H100.", "r²SCAN+rVV10 single point of a molecule in our DFT code, with a search for lower electronic states (3 atoms): 32 s on 8 vCPUs (AMD EPYC).", "rev-vdW-DF2 single point of a molecule in our DFT code, with a search for lower electronic states (3 atoms): 18 s on 8 vCPUs (AMD EPYC).", "RPBE single point of a molecule in our DFT code, with a search for lower electronic states (3 atoms): 11 s on 8 vCPUs (AMD EPYC).", "HSE06-D3(BJ) single point of a molecule in our DFT code, with a search for lower electronic states (3 atoms): 20 s on 8 vCPUs (AMD EPYC).", "ωB97M-V single point of a molecule in our DFT code, with a search for lower electronic states (3 atoms): 66 s on 8 vCPUs (AMD EPYC).", "r²SCAN+rVV10 single point of the bulk crystal in our DFT code, with a search for lower electronic states (40 atoms): 28 s on 16 vCPUs (AMD EPYC).", "rev-vdW-DF2 single point of the bulk crystal in our DFT code, with a search for lower electronic states (40 atoms): 12 s on 16 vCPUs (AMD EPYC).", "RPBE single point of the bulk crystal in our DFT code, with a search for lower electronic states (40 atoms): 16 s on 16 vCPUs (AMD EPYC).", "HSE06-D3(BJ) single point of the bulk crystal in our DFT code, with a search for lower electronic states (40 atoms): 26 s on one H200.", "ωB97M-V single point of the bulk crystal in our DFT code, with a search for lower electronic states (40 atoms): 66 s on one H200."]}